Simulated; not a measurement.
{"formula": "KAlP4O12", "space_group": "C2/m", "property": "band gap under pressure", "method": {"name": "r²SCAN, from cells of slightly less and more volume with the shape and atoms relaxed, at 0 K", "program": "dft", "known_error": "In our tests of r²SCAN on nine mostly stiff crystals without moments, the gap's dE/d ln V was on average 1.0 eV from the measured one and its dE/dP 7 meV per GPa, though a soft crystal's error per GPa can be many times that."}, "notes": ["The remaining notes are on the crystal's structure and ground state.", "The gap in r²SCAN is typically 20 to 30% too narrow, by our tests."], "structure": {"cell": {"a": 16.679, "b": 12.236, "c": 5.076, "beta": 100.49}, "sites": [["K", "4i", 0.0914, 0, 0.749], ["Al", "4e", 0.25, 0.25, 0], ["P", "8j", 0.0779, 0.2237, 0.1644], ["P", "8j", 0.1907, 0.3787, 0.4703], ["O", "4g", 0, 0.2862, 0], ["O", "4i", 0.3393, 0, 0.6005], ["O", "8j", 0.0546, 0.1224, 0.2854], ["O", "8j", 0.1073, 0.3155, 0.3885], ["O", "8j", 0.1405, 0.2168, 0.9858], ["O", "8j", 0.2198, 0.37, 0.7644], ["O", "8j", 0.2498, 0.3459, 0.2949]], "relaxed_in": "r²SCAN", "starting_structure": "a measured one from the Crystallography Open Database"}, "values": {"gap_slope_with_pressure_meV_per_GPa": 32.2, "gap_slope_with_log_volume_eV": -1.63, "least_direct_gap_slope_with_log_volume_eV": -1.63, "hydrostatic_bulk_modulus_GPa": 50.7}, "ground_state": {"method": "r²SCAN", "program": "dft", "energy_above_hull_meV_per_atom": 0, "band_gap_eV": 6.16, "magnetic_order": "none"}, "notes_on_the_results": {"notes": ["With 2% less and more volume (steps of 0.02 in ln V), and the shape and atoms relaxed, the pressure changes by +1.05 and −0.98 GPa, which is a bulk modulus of 50.7 GPa. Each 1% of volume changes a by 0.31%, b by 0.35% and c by 0.37%, and the angles too.", "The r²SCAN gap changes by +30 meV when squeezed and by −36 meV when stretched, so dE/d ln V is −1.63 eV and dE/dP is 32.2 meV per GPa.", "The gap stays direct, so the least direct gap has nearly the same slope."]}, "run_times": {"this_property": ["r²SCAN relaxation in a fixed cell, 9 runs (36 atoms, 81 k-points): from 19 s (2 steps) to 59 s (7 steps) on 16 vCPUs, summing to 6.0 min.", "r²SCAN single point with band energies, 3 runs (36 atoms, 24 k-points, bands at 37 k-points): 13 to 22 s each on 16 vCPUs (AMD EPYC), summing to 50 s.", "Together these used 1.8 vCPU-hours."]}}